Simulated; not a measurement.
{"formula": "Ga7AlSb8", "space_group": "F-43m", "property": "large polarons", "method": {"name": "r²SCAN+rVV10, by Fröhlich's model and Feynman's solution of it, from the band masses, the Born charges and the vibrations at Γ, with the response to a field in r²SCAN", "program": "dft", "known_error": "In our tests on six simple semiconductors and halides, the electrons' coupling lay within 20% of the value that follows from measurements in five (listed by Devreese, arXiv:cond-mat/0004497) and was half of it in CuCl (whose measured phonon we took from memory), and holes, edges of d or f bands and compounds of Pb, Bi or Po weren't tested."}, "notes": ["Spin–orbit coupling is left out. Where the edge is made of the p, d or f levels of Sb, it can change a mass severalfold, and the other values change with the mass.", "Masses are in electron masses, at the polar phonons' energy from each band edge, and α is the Fröhlich coupling. The model leaves out short-range forces, which can trap a carrier whatever its α.", "The remaining notes are on the crystal's structure and ground state.", "Without spin–orbit coupling, a narrow gap in r²SCAN+rVV10 of a compound of Sb, Te, Hg or Tl can be too wide as well as too narrow.", "With spin–orbit coupling a gap in r²SCAN+rVV10 is usually too narrow, so it needn't be nearer the real one than the gap without."], "caution": "Some of these results are doubtful; see the notes after them.", "values": {"electron_frohlich_coupling": 0.021, "electron_polaron_binding_meV": 0.62, "electron_polaron_mass_m_e": 0.037, "hole_frohlich_coupling": 0.058, "hole_polaron_binding_meV": 1.7, "hole_polaron_mass_m_e": 0.31, "mean_longitudinal_polar_phonon_meV": 30}, "structure": {"cell": {"a": 12.222}, "sites": [["Ga", "4a", 0, 0, 0], ["Ga", "24g", 0.0002, 0.25, 0.25], ["Al", "4b", 0.5, 0.5, 0.5], ["Sb", "16e", 0.3746, 0.3746, 0.3746], ["Sb", "16e", 0.875, 0.875, 0.875]], "relaxed_in": "r²SCAN+rVV10", "starting_structure": "an ordered model of a disordered alloy, made by putting other elements into a structure from the Materials Project or the Crystallography Open Database and relaxing it with the learned potential PET-OMat"}, "ground_state": {"method": "r²SCAN+rVV10", "program": "dft", "energy_above_hull_meV_per_atom": 1, "magnetic_order": "none"}, "notes_on_the_results": {"notes": ["ε∞ is 14.43 and ε₀ is 15.6, and 1/ε∞ − 1/ε₀, as a mean over directions, is 0.00506. The longitudinal polar modes that screen most lie between 29 and 40 meV.", "Electrons: the conductivity mass is 0.037, and α uses ⟨√m⟩² = 0.037. Summed over the polar modes, α is 0.02, and with a mean phonon of 30 meV the length √(ħ/2mω) is 59.0 Å. The polaron is bound by 0.62 meV, and its mass is 0.037.", "Holes: the conductivity mass is 0.30, and α uses ⟨√m⟩² = 0.29, over 3 bands. Summed over the polar modes, α is 0.06, and with a mean phonon of 30 meV the length √(ħ/2mω) is 21.2 Å. The polaron is bound by 1.7 meV, and its mass is 0.31. With the band's anisotropy, the coupling is taken to add to the polaron's mass as α = 0.06 would in a round band. By direction and band, the masses run from about 0.031 to 1.5 or more, so one mass stands for them only roughly.", "With so narrow a calculated gap, ε∞ and a light band's mass can be far off, and the polarons' values with them."]}, "run_times": {"this_property": ["r²SCAN+rVV10 finite-difference Γ-point phonons with their ground state (16 atoms, 5×5×5 k-mesh): 2.2 min on 16 vCPUs (AMD EPYC).", "r²SCAN DFPT permittivity and Born charges with their ground state (16 atoms, 5×5×5 k-mesh, 5×5×5 k-mesh for the density and further k-points of its own for the field's response): 93 s on 16 vCPUs (AMD EPYC).", "r²SCAN+rVV10 single point with band energies (16 atoms, 4×4×4 k-mesh, bands at 49 k-points): 22 s on 16 vCPUs (AMD EPYC).", "Together these used 65 vCPU-minutes."]}}